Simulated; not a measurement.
{"formula": "TbTaO4", "space_group": "C2/c", "property": "point defect", "of": {"defect": "interstitial Ta"}, "method": {"name": "DD-RSH-CAM supercell at one k-point, with the atoms held where r²SCAN left them after a search in PBEsol, and corrected for its size", "program": "VASP 6.6.1, with our DFT code for the band gap and the permittivities, and pydefect 0.10.1 for the correction"}, "notes": ["Charges from +5 to −1 were calculated, in a supercell of 60 atoms whose images lie 9.9 Å apart. There, at one mean-value k-point, away from Γ, VASP relaxed 18 defect structures with PBEsol, and then, with r²SCAN, the best at each charge that the defect held. A relaxation stops, often at its first step in the second functional, once it is predicted to gain under 4 meV more in the first or 8 meV in the second, and that gain is counted. One that runs out of steps may have up to 50 meV left. The size correction (after Kumagai and Oba) uses a static permittivity of 13 to 30 by axis.", "Each charge's spin was chosen at a k-point that splits degenerate levels, and in PBEsol unless another came close there, so a higher one may be the true one. Only its likeliest places were calculated, so a lower one may have been missed. Only the nearest neighbours are listed, so longer bonds may be left out.", "The remaining notes are on the crystal's structure and ground state.", "Tb is calculated as trivalent, with its 4f electrons held in the core, so their moment and levels are left out. Its PAW file is pslibrary's, regenerated with an added f projector that was set by agreement with VASP.", "Tb's filled 4f level can really lie above the anions' bands, and narrow the gap greatly.", "The gap in r²SCAN is usually too narrow, unless a real 4f level lies inside it.", "The ground state's values with spin–orbit coupling are our DFT code's without it, plus the changes that VASP finds in r²SCAN, since our DFT code can't add it with our PAW files that hold 4f electrons in the core."], "caution": "Some of these results are doubtful; see the notes after them.", "structure": {"cell": {"a": 7.01, "b": 10.995, "c": 5.07, "beta": 130.61}, "sites": [["Tb", "4e", 0, 0.1313, 0.25], ["Ta", "4e", 0, 0.6017, 0.25], ["O", "8f", 0.1564, 0.2905, 0.6602], ["O", "8f", 0.2421, 0.4686, 0.21]], "relaxed_in": "r²SCAN", "starting_structure": "a calculated one from the Materials Project"}, "values": {"host_band_gap_eV": 6.97, "stable_charges": [5, 4, 3, 1, 0, -1], "further_charges_may_be_stable": true, "transition_levels": [{"charges": "+5/+4", "above_valence_band_eV": 3.56, "below_conduction_band_eV": 3.41}, {"charges": "+4/+3", "above_valence_band_eV": 3.82, "below_conduction_band_eV": 3.15}, {"charges": "+3/+1", "above_valence_band_eV": 4.45, "below_conduction_band_eV": 2.52}, {"charges": "+1/0", "above_valence_band_eV": 5.25, "below_conduction_band_eV": 1.72}, {"charges": "0/-1", "above_valence_band_eV": 5.52, "below_conduction_band_eV": 1.46}]}, "ground_state": {"method": "r²SCAN", "program": "our DFT code", "energy_above_hull_meV_per_atom": 0, "magnetic_order_without_4f_moments": "none"}, "notes_on_the_results": {"notes": ["VASP then ran DD-RSH-CAM on seven of the defect's structures and on the perfect cell, with the atoms held. Those are the states that were stable in r²SCAN or might become so, with any other spin that lay lowest in PBEsol but that neither of the two could hold, and the hybrid hasn't tested any other charge. The valence-band top is the perfect cell's highest level, moved by r²SCAN's step from its k-point to the true top, and the gap of 7.0 eV is DD-RSH-CAM's by our DFT code. These values leave out spin–orbit coupling, which narrows the ground state's gap by 0.04 eV. The 4f electrons of Tb are held in the core, so any band edge, level or trapping that they would bring is left out. DD-RSH-CAM's share of exact exchange falls from 100% at short range to 23% at long range, which is the inverse of the crystal's electronic permittivity, and is half way between at 0.3 Å. Where a band edge is made of d levels whose shell isn't full, DD-RSH-CAM's gap can be far too wide: by 1 to 3 eV in the monoxides from MnO to NiO (Liu et al., 2020, J. Phys.: Condens. Matter 32, 015502). In our tests it is 0.7 eV too wide in TiO₂, whose shell is empty, and in LiCoO₂, whose cobalt has no moment, it is 6.5 eV where HSE06 gives 4.2.", "As the Fermi level rises through the gap, the defect's charge goes from +5 to +4, then +3, then +1, then 0, then −1. (+5/+4) lies 3.56 eV above the valence-band top and 3.41 eV below the conduction-band bottom. (+4/+3) lies 3.82 eV above the valence-band top and 3.15 eV below the conduction-band bottom. (+3/+1) lies 4.45 eV above the valence-band top and 2.52 eV below the conduction-band bottom. It takes more than one electron at once, but there the charge +2 lies 0.02 eV higher, so near that a negative U isn't shown. (+1/0) lies 5.25 eV above the valence-band top and 1.72 eV below the conduction-band bottom. (0/−1) lies 5.52 eV above the valence-band top and 1.46 eV below the conduction-band bottom.", "Counting from the valence-band top, the study from r²SCAN's energies, in HSE06's gap of 5.7 eV, has (+5/+3) at 2.99 eV; (+3/+2) at 3.61 eV; (+2/+1) at 3.63 eV; (+1/0) at 4.39 eV; (0/−1) at 4.71 eV. That puts (+5/+3) 2.72 eV, (+3/+2) 2.09 eV, (+2/+1) 2.08 eV, (+1/0) 1.32 eV and (0/−1) 1.00 eV below HSE06's conduction-band bottom.", "At a charge of +3, it has 6 O at 1.96 to 2.26 Å. At a charge of +4, with one unpaired electron and 67% of the atoms' spin on one Ta, it has 6 O at 1.98 to 2.09 Å. At a charge of +1, it has 6 O at 2.04 to 2.28 Å. At a charge of +5, it has 6 O at 1.87 to 2.04 Å, and one Ta atom has moved 0.9 Å away from it. At a charge of 0, with one unpaired electron and 82% of the atoms' spin on three Ta, it has 6 O at 2.10 to 2.25 Å.", "At a charge of +5, DD-RSH-CAM leaves a force of 0.8 eV/Å, net of any in the perfect cell, on an atom, so that state might gain up to some tenths of an eV by relaxing.", "Where Ta has a partly filled d or f shell, its levels are less sure, since its structures and spins come from semilocal functionals, and a hybrid too can misplace such a shell. A real Tb ion may take a hole itself, and turn tetravalent, so a state or level that has holes on other atoms may not be real. At a charge of +5 the correction for the cell's size is 3.7 eV. It takes the charge as a point, and hasn't been tested here at so high a charge, so what rests on that state is less sure than usual.", "Another form of this crystal is 4 meV per atom lower, so this one may be unstable to a distortion that this supercell can't hold."], "on_the_method": {"known_error": "This sort of defect wasn't checked systematically, but donors' levels deeper than 0.1 eV were 0.4 eV from measured ones on average, and anion vacancies' 0.2 eV."}}, "run_times": {"this_property": ["Our DFT code, r²SCAN DFPT permittivity and Born charges with their ground state (12 atoms, 75 k-points, 144-point k-mesh for the field's response in a reduced basis, 672-point k-mesh for the sum of the electric susceptibility): 5.8 min on 4 vCPUs (Intel Xeon Platinum 8488C).", "Our DFT code, RPA@r²SCAN dielectric matrix at one q-point with its ground state (12 atoms, 4 k-points, 1,331 empty bands, 150 eV screening cutoff): 16 s on 16 vCPUs (AMD EPYC).", "Our DFT code, DD-RSH-CAM single point (12 atoms, 45 k-points): 34 s on 16 vCPUs (Intel Xeon).", "Our DFT code, DD-RSH-CAM's screened stand-in single point with band energies (12 atoms, 45 k-points, bands at 5 k-points): 1.8 min on 16 vCPUs (Intel Xeon).", "Our DFT code, r²SCAN single point (12 atoms, 75 k-points): 6 s on 4 vCPUs (AMD EPYC).", "Our DFT code, HSE06 single point with band energies (12 atoms, 45 k-points, bands at 5 k-points): 50 s on 16 vCPUs (AMD EPYC).", "Our DFT code, r²SCAN single point with band energies (12 atoms, 128 k-points, bands at 4 k-points): 6 s on 4 vCPUs (AMD EPYC).", "Our DFT code, r²SCAN DFPT Γ-point phonons, permittivity and Born charges with their ground state (12 atoms, 75 k-points, 144-point k-mesh for the field's response in a reduced basis, 672-point k-mesh for the sum of the electric susceptibility): 3.7 min on 16 vCPUs (AMD EPYC).", "pydefect, finite-size charge corrections, 28 runs: 2 to 3 s each on 4 vCPUs, summing to 57 s.", "Its runs, timed or not, include those on the perfect crystal, and the semilocal search for the defect's structures."]}}